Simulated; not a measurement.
{"formula": "Ti5Al2Sn", "space_group": "I4/mcm", "property": "magnetic ground state among collinear orders", "method": {"name": "r²SCAN", "program": "dft", "known_error": "On metals with no moment on V to Ni or in an f shell in our tests, it told rightly whether a magnet has a net moment or is an antiferromagnet in 4 of 7, gave moments to 7 of 18 that have no magnetic order, and made weak magnets' moments several times too large. Its competing phases and elements may have used any of our builds. Put on one zero, their energies agreed within 0.13 meV per atom in nine of ten, but about one magnetic run in fifty ended in another state."}, "notes": ["The moments are spins alone, and a site's is that within a sphere whose radius is about 0.4 of its atom's shortest bond.", "A label such as Ti1 counts that element's sites, in the structure's order.", "The values with spin–orbit coupling rest on a further run, with no atom moved and the spins started along c. All the others leave it out.", "r²SCAN can give a metal moments that are too large, or that the real one lacks, and can choose the wrong order."], "caution": "Some of these results are doubtful; see the notes after them.", "structure": {"cell": {"a": 7.022, "c": 11.403}, "sites": [["Ti", "4c", 0, 0, 0], ["Ti", "16l", 0.1582, 0.6582, 0.155], ["Al", "8h", 0.3636, 0.8636, 0], ["Sn", "4a", 0, 0, 0.25]], "relaxed_in": "r²SCAN", "starting_structure": "a calculated one from the Alexandria database"}, "values": {"magnetic_order": "ferrimagnetic", "kind_of_order_is_decided_in_this_method": false, "net_moment_μB_per_formula_unit": 2.11, "magnetisation_T": 0.18, "site_moments_μB": {"Ti1": 0.42, "Ti2": [0.61, 0.58, -0.6], "Sn": -0.03}, "spin_polarisation_at_fermi_level_percent": -1, "with_spin_orbit": {"sizes_of_spin_moments_μB": {"Ti": {"from": 0.42, "to": 0.61}}, "net_spin_moment_μB_per_formula_unit": 2.14}, "without_it_on_the_same_k_points": {"sizes_of_spin_moments_μB": {"Ti": {"from": 0.42, "to": 0.61}}, "net_spin_moment_μB_per_formula_unit": 2.14}, "list_of_orders": [{"order": "parallel spins", "energy_meV_per_magnetic_atom": 0}, {"order": "the ground state's order (spins opposed in none of the Ti2–Ti2 pairs at 2.83 Å, half at 3.13 Å, 1/4 of the Ti1–Ti2 pairs at 3.18 Å and half of the Ti2–Ti2 pairs at 3.51 Å)", "energy_meV_per_magnetic_atom": 1.1}, {"order": "spins opposed in none of the Ti2–Ti2 pairs at 2.83 Å, half at 3.13 Å, half of the Ti1–Ti2 pairs at 3.18 Å and all of the Ti2–Ti2 pairs at 3.51 Å", "energy_meV_per_magnetic_atom": 1.5}, {"order": "spins opposed in all of the Ti2–Ti2 pairs at 2.83 Å, half at 3.13 Å, half of the Ti1–Ti2 pairs at 3.18 Å and all of the Ti2–Ti2 pairs at 3.51 Å", "energy_meV_per_magnetic_atom": 24}]}, "ground_state": {"method": "r²SCAN", "program": "dft", "energy_above_hull_meV_per_atom": 74}, "notes_on_the_results": {"notes": ["By their coarse meshes of k-points, the list's energies can be several meV off.", "The polarisation is averaged over about 0.1 eV, and is negative since it favours the minority spin.", "Another structure of this formula, one from Alexandria in space group I4/mmm, lies 62 meV per atom below the crystal.", "The magnetic order is undecided, since the lowest states are too close to rank with confidence. One of them has a net moment of 2.4 μB per formula unit, and the values are for another. Spins are parallel out to 2.83 Å, and opposed in half of the Ti2–Ti2 pairs at 3.10 Å and in half at 3.14 Å.", "This is the lowest state found from 66 collinear starts. The list's distances and energies, per Ti, are from rougher runs with fewer k-points, on the structure relaxed from parallel spins. With the two compared states relaxed and with the full k-points, this state lies 0.3 meV per Ti below parallel spins. The list leaves out further states, from +3.2 up.", "In its magnetic order, a distortion strains the crystal by up to 0.6% and shifts atoms by up to 0.07 Å, which is averaged out in the structure that is given."]}}